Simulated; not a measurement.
{"formula": "Gd2Mg3Ni2", "space_group": "Cmmm", "property": "orbital make-up of the electronic states", "method": {"name": "r²SCAN, with Löwdin's projections of the states", "program": "our DFT code", "known_error": "In our tests on 61 crystals, our DFT code and VASP agreed within 0.05 eV on a centre and 1 point on a share nine times in ten, but another choice of orbitals often changes a share by 10 to 60% of itself, and typically moves a centre by 0.1 eV, or by 0.3 for an early metal's d and 0.7 for a metal's p."}, "notes": ["Our DFT code projects the states on free atoms' orbitals, made orthogonal by Löwdin's method, and our own script averages over energy, so counts and shares are approximate.", "A shell's centre is the mean energy of the middle 80% of its filled states, over all its element's atoms, and its marks are the means around their 10% and 90% points. Its count includes its share of the bonds, so a formally empty shell has one too.", "r²SCAN puts Gd's filled 4f states about 3 eV too high, and its empty ones too low.", "Energies are from the Fermi level, and states are counted down to −12 eV, or −17 for Gd 5d. A shell may have gaps between its marks, so its centre is a mean and needn't be a level. Weight in a distant band can pull a mark far out, and the centre too.", "Densities of states are of both spins, and are converged to about 5%, except beside narrow peaks and in dips. Those at the Fermi level are averaged over about 0.1 eV, so beside a steep edge they take in its tail.", "The rest of the states lies in shells that aren't named, such as most elements' outer s, or in no orbital, as between the atoms. Most metals' empty p shells aren't projected on, so their neighbours' counts and shares take in part of that weight.", "The d shell of Gd is wide enough to take in part of the neighbours' states, so its weight in the filled states and at the Fermi level can be too high.", "These states are calculated without spin–orbit coupling, which would split Gd 4f.", "The remaining notes are on the crystal's structure and ground state.", "r²SCAN can choose the wrong magnetic order in a metal."], "values": {"filled_shells": {"Gd 5d": {"electrons_per_atom": 2.5, "centre_eV": -2.05, "lower_mark_eV": -3.8, "upper_mark_eV": -0.3}, "Gd 4f": {"electrons_per_atom": 7.1, "centre_eV": -5.06, "lower_mark_eV": -5.1, "upper_mark_eV": -5.0}, "Ni 3d": {"electrons_per_atom": 8.9, "centre_eV": -1.9, "lower_mark_eV": -2.8, "upper_mark_eV": -1.0}}, "states_at_the_fermi_level_per_eV_per_atom": 0.56, "mean_states_per_eV_per_atom_in_ranges_from_the_fermi_level": {"−1.5 to 0 eV": 0.95, "−0.3 to 0 eV": 0.58, "0 to 0.3 eV": 0.55, "0 to 1.5 eV": 0.66}, "shares_at_the_fermi_level_percent": {"Gd 5d": 41, "Ni 3d": 21, "Gd 4f": 2, "the rest": 36}, "states_at_the_fermi_level_per_eV_per_atom_of_its_element": {"Gd 5d": 0.82, "Gd 4f": 0.032, "Ni 3d": 0.41}}, "structure": {"cell": {"a": 3.888, "b": 21.239, "c": 3.689}, "sites": [["Gd", "4i", 0, 0.1768, 0], ["Mg", "2a", 0, 0, 0], ["Mg", "4j", 0, 0.4202, 0.5], ["Ni", "4j", 0, 0.2867, 0.5]], "relaxed_in": "r²SCAN", "starting_structure": "a calculated one from the Open Quantum Materials Database"}, "ground_state": {"method": "r²SCAN", "program": "our DFT code", "energy_above_hull_meV_per_atom": 5, "magnetic_order": "antiferromagnetic"}, "notes_on_the_results": {"notes": ["Within 1.5 eV of the Fermi level the density of states, per eV and atom and averaged over about 0.1 eV, is highest (2.08) at −1.45 eV. It stays above half of that from −2.93 to −0.98 eV, which reaches beyond those 1.5 eV. Within 1.5 eV of the Fermi level it is lowest (0.47) at +0.40 eV."]}, "run_times": {"this_property": ["Our DFT code, r²SCAN single point with density of states (14 atoms, 405 k-points, 2,601-point k-mesh for the density of states, spin-polarised): 1.8 min on 16 vCPUs (AMD EPYC)."]}}